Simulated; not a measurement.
{"formula": "Ba3P2Se8", "space_group": "P2_1/c", "property": "point defect", "of": {"defect": "interstitial H"}, "method": {"name": "r²SCAN+rVV10 supercell at one k-point, searched from several starting structures in PBEsol, corrected for its size, and set against HSE06's band edges", "program": "VASP 6.6.1, with our DFT code for the band edges and the permittivity, and pydefect 0.10.1 for the correction"}, "notes": ["Charges from +1 to −1 were calculated, in a supercell of 104 atoms whose images lie 13.8 Å apart. There, at one mean-value k-point, away from Γ, VASP relaxed eleven defect structures with PBEsol, and then, with r²SCAN+rVV10, the best at each charge that the defect held. A relaxation stops, often at its first step in the second functional, once it is predicted to gain under 4 meV more in the first or 8 meV in the second, and that gain is counted. One that runs out of steps may have up to 50 meV left. The size correction (after Kumagai and Oba) uses a static permittivity of 11.2 to 13.6 by axis.", "H₂ is taken as no richer than at 1000 K and 1 bar, and all else is at 0 K.", "Only its likeliest places were calculated, so a lower one may have been missed. Only the nearest neighbours are listed, so longer bonds may be left out.", "The remaining notes are on the crystal's structure and ground state.", "The gap in r²SCAN+rVV10 is typically 20 to 30% too narrow, by our tests."], "caution": "Some of these results are doubtful; see the notes after them.", "structure": {"cell": {"a": 18.019, "b": 6.888, "c": 12.241, "beta": 89.69}, "sites": [["Ba", "4e", 0.0783, 0.0083, 0.1478], ["Ba", "4e", 0.2545, 0.0682, 0.4719], ["Ba", "4e", 0.4231, 0.516, 0.3271], ["P", "4e", 0.1389, 0.5459, 0.3326], ["P", "4e", 0.3619, 0.0206, 0.1673], ["Se", "4e", 0.0695, 0.716, 0.8975], ["Se", "4e", 0.0908, 0.2309, 0.8927], ["Se", "4e", 0.1248, 0.5472, 0.1537], ["Se", "4e", 0.2486, 0.5856, 0.409], ["Se", "4e", 0.2513, 0.1429, 0.2005], ["Se", "4e", 0.3781, 0.7345, 0.0913], ["Se", "4e", 0.4199, 0.0098, 0.326], ["Se", "4e", 0.421, 0.2345, 0.0646]], "relaxed_in": "r²SCAN+rVV10", "starting_structure": "a calculated one from the Materials Project"}, "values": {"host_band_gap_eV": 2.04, "stable_charges": null, "transition_levels": [{"charges": "+1/0", "above_valence_band_eV": null, "below_conduction_band_eV": null}, {"charges": "0/-1", "above_valence_band_eV": null, "below_conduction_band_eV": null}], "formation_energy_with_fermi_level_at_valence_band_top_eV": {"+1": 0.39, "0": null, "-1": 3.23}, "formation_energy_with_fermi_level_in_mid_gap_eV": null, "growth_for_these_energies": {"favours_the_defect": "most", "chemical_potentials_from_elements_at_0_K_eV": {"H": -0.71}, "in_equilibrium_with": ["H₂ gas at 1000 K and 1 bar"]}, "unpaired_electrons": {"+1": 0, "0": 1, "-1": 0}}, "ground_state": {"method": "r²SCAN+rVV10", "program": "our DFT code", "energy_above_hull_meV_per_atom": 7, "magnetic_order": "none"}, "notes_on_the_results": {"notes": ["Aligned by the mean electrostatic potential, HSE06's valence-band top lies 0.31 eV below r²SCAN+rVV10's, and its conduction-band bottom 0.25 eV above r²SCAN+rVV10's, whose gap is 1.48 eV with the supercell's settings. Unless it is said below, a deep level stays put while those edges move, so its depth changes by that edge's shift.", "At a charge of +1, it has 1 Se at 1.52 Å. At a charge of −1, it has 1 P at 1.44 Å. At a charge of 0 the defect has the localised electron. 25% of its orbital is on one P, with 54% in all on four Se nearby. The P's 4 bonds to Se, of 2.20 Å, lengthen by between 0.00 and 0.43 Å. A bond breaks between one H and one Se, which part from 1.52 to 2.79 Å. A bond forms between one H and one Se, which close from 2.41 to 1.49 Å.", "The following capture's numbers are only for information, and aren't settled, since the energy of one of its two charges isn't. At a charge of 0 the defect can capture a hole from the valence-band top, which frees 1.36 eV. The atoms then move, by 9.3 amu^½ Å in mass-weighted distance, and give 0.81 eV to phonons, so the emission peaks at 0.55 eV. Of that relaxation, 0.11 eV is the correction for the cell's size, mostly for the ions' polarisation beyond it. The motion and its forces are only those within the cell. By the forces that set off that motion, the phonons' mean energy is 22 meV, and so the Huang–Rhys factor is 36. That makes the band 0.32 eV wide at half its height in the cold, and 0.50 eV at 300 K. The two states' parabolas cross 0.09 eV up, which is the classical barrier to capture without light. Any error in HSE06's gap passes into these energies.", "At a charge of 0 the electron is loosely trapped. In our tests such ones came out up to 1.1 eV deeper than in HSE06, so that charge's energy and levels aren't settled. That charge may be the lowest in mid-gap, so the energy there isn't settled.", "These numbers aren't settled, and are only for information. The charges that came out stable are +1, 0 and −1. With the Fermi level at the valence-band top, the formation energy came out at 1.74 eV at a charge of 0. A localised carrier's energy is from an orbital of the distorted cell without it, and moves with its band edge from r²SCAN to HSE06. Counted from the valence-band top, the runs put the level (+1/0) at 1.35 eV and the level (0/−1) at 1.49 eV. In mid-gap the formation energy came out at 1.40 eV.", "The remaining notes are on the crystal's structure and ground state.", "Learned potentials relaxed some other structures of this formula and put them higher, and DFT didn't calculate them, so one may still be lower."], "on_the_method": {"known_error": "This sort of defect wasn't checked systematically, but donors' levels deeper than 0.1 eV were 0.4 eV from measured ones on average, and anion vacancies' 0.6 eV; formation energies were 0.5 eV off for Schottky and Frenkel pairs, nearly all in halides, and a like calculation of neutral oxygen vacancies was 0.8 eV off."}}, "run_times": {"this_property": ["Our DFT code, r²SCAN single point, 2 runs (52 atoms): 12 s (8 k-points) and 31 s (30 k-points) on 16 vCPUs (AMD EPYC).", "Our DFT code, r²SCAN single point with band energies, 3 runs (52 atoms): from 19 s (8 k-points, bands at 5 k-points) to 51 s (8 k-points, bands at 32 k-points) on 16 vCPUs (AMD EPYC), summing to 1.7 min.", "Our DFT code, HSE06 single point (52 atoms, 4 k-points): 7.3 min on 32 vCPUs (AMD EPYC).", "Our DFT code, r²SCAN DFPT Γ-point phonons, permittivity and Born charges with their ground state (52 atoms, 12 k-points, further k-points of its own for the field's response): 15 min on 16 vCPUs (AMD EPYC).", "pydefect, finite-size charge corrections, 17 runs: 2 to 4 s each on 4 vCPUs, summing to 44 s.", "Its runs, timed or not, include those on the perfect crystal, and any on an element, but not those behind its hull of competing phases."]}}